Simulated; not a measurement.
{"formula": "Cs2RbLaBr6", "space_group": "P2_1/c", "property": "electric field gradients and quadrupole couplings", "method": {"name": "r²SCAN+rVV10", "program": "dft", "known_error": "In our tests on 74 crystals, 83 quadrupole couplings of various elements lay typically 10% from the measured ones, and within 25% four times in five, though small ones can be far off."}, "notes": ["The gradients are for atoms at rest. Vzz is the tensor's principal value of largest size. A coupling is the size of eQVzz/h, for the isotope's tabulated quadrupole moment Q (Stone, IAEA, INDC(NDS)-0833, 2021). A site's number counts its element's sites in the structure's order.", "The remaining notes are on the crystal's structure and ground state.", "The gap of a halide in r²SCAN+rVV10 is typically 25 to 35% too narrow, by our tests."], "structure": {"cell": {"a": 7.977, "b": 8.901, "c": 14.187, "beta": 122.86}, "sites": [["Cs", "4e", 0.2159, 0.0843, 0.7514], ["Rb", "2a", 0, 0, 0], ["La", "2d", 0.5, 0, 0.5], ["Br", "4e", 0.148, 0.1708, 0.4544], ["Br", "4e", 0.2816, 0.7137, 0.4456], ["Br", "4e", 0.3686, 0.0321, 0.2643]], "relaxed_in": "r²SCAN+rVV10", "starting_structure": "a calculated one from the Alexandria database"}, "values": {"sites": {"Cs": {"Vzz_1e21_V_per_m2": -2.76, "asymmetry": 0.43, "isotope": "133Cs", "quadrupole_coupling_size_MHz": 0.229, "highest_NQR_line_MHz": 0.048}, "Rb": {"Vzz_1e21_V_per_m2": 1.62, "asymmetry": 0.11, "isotope": "87Rb", "quadrupole_coupling_size_MHz": 5.24, "highest_NQR_line_MHz": 2.62}, "La": {"Vzz_1e21_V_per_m2": 1.78, "asymmetry": 0.15, "isotope": "139La", "quadrupole_coupling_size_MHz": 8.85, "highest_NQR_line_MHz": 1.89}, "Br1": {"Vzz_1e21_V_per_m2": 4.46, "asymmetry": 0.49, "Vzz_axis": "towards a neighbouring La", "isotope": "79Br", "quadrupole_coupling_size_MHz": 33.3, "highest_NQR_line_MHz": 17.3}, "Br2": {"Vzz_1e21_V_per_m2": 5.59, "asymmetry": 0.64, "Vzz_axis": "towards a neighbouring La", "isotope": "79Br", "quadrupole_coupling_size_MHz": 41.8, "highest_NQR_line_MHz": 22.3}, "Br3": {"Vzz_1e21_V_per_m2": 4.59, "asymmetry": 0.54, "Vzz_axis": "towards a neighbouring La", "isotope": "79Br", "quadrupole_coupling_size_MHz": 34.2, "highest_NQR_line_MHz": 17.9}}}, "ground_state": {"method": "r²SCAN+rVV10", "program": "dft", "energy_above_hull_meV_per_atom": 38, "magnetic_order": "none"}, "notes_on_the_results": {"notes": ["By Löwdin's projections, Br1's p orbital along the axis of Vzz holds 1.79 electrons, and the two across it 1.84 each on average; Br2's p orbital along the axis of Vzz holds 1.78 electrons, and the two across it 1.86 each on average; Br3's p orbital along the axis of Vzz holds 1.78 electrons, and the two across it 1.85 each on average. These counts move charge from anions to cations, so they compare only between sites with like neighbours, and to about 0.03 electron. In our tests an imbalance of under 0.2 electron followed the gradient poorly."]}, "run_times": {"this_property": ["r²SCAN+rVV10 single point with electric field gradients (20 atoms, 60 k-points): 12 s on 16 vCPUs (AMD EPYC).", "r²SCAN+rVV10 single point (20 atoms, 60 k-points): 39 s on 16 vCPUs (Intel Xeon).", "Together these used 14 vCPU-minutes."]}}